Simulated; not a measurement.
{"formula": "CaPd7Au4", "space_group": "P-1", "property": "plasma frequency and Fermi velocity", "method": {"name": "r²SCAN", "program": "The DFT code and BoltzTraP2 26.3.1", "known_error": "In our tests on 28 metals, its plasma frequencies missed the measured ones by 13% in the median and were mostly too high, most of all in the magnets Fe and FeSn, at 1.7 and 2.6 times the measured."}, "notes": ["BoltzTraP2 interpolated the bands from 13796 irreducible k-points. The sums over the Fermi surface are at 300 K, without spin–orbit coupling. The plasma frequency is Drude's, unscreened. All electrons are taken to have one mean free path λ, which isn't calculated. Correlations that make electrons heavier are left out."], "structure": {"cell": {"a": 4.933, "b": 5.69, "c": 7.588, "alpha": 78.22, "beta": 71.26, "gamma": 89.8}, "sites": [["Ca", "1a", 0, 0, 0], ["Pd", "1c", 0, 0.5, 0], ["Pd", "2i", 0.1729, 0.9179, 0.3339], ["Pd", "2i", 0.3339, 0.333, 0.666], ["Pd", "2i", 0.4988, 0.2544, 0.9999], ["Au", "2i", 0.1654, 0.4226, 0.3286], ["Au", "2i", 0.338, 0.8292, 0.6651]], "relaxed_in": "r²SCAN", "starting_structure": "a calculated one from the Alexandria database"}, "values": {"plasma_frequency_eV": 4.05, "rms_fermi_velocity_1e5_m_per_s": 5.65, "resistivity_times_mean_free_path_1e-16_ohm_m2": 18.9, "lowest_plasma_frequency_eV": 3.46, "highest_plasma_frequency_eV": 4.63, "resistivity_times_mean_free_path_along_best_axis_1e-16_ohm_m2": 15.2, "resistivity_times_mean_free_path_along_worst_axis_1e-16_ohm_m2": 24.0}, "ground_state": {"method": "r²SCAN", "program": "dft", "energy_above_hull_meV_per_atom": 21, "magnetic_order": "none"}, "notes_on_the_results": {"notes": ["The plasma frequency is 4.63 eV at 10° from [11−1], 3.96 at 11° from [1−1−1] and 3.46 at 21° from [101], with a root mean square of 4.05. On their own k-mesh, these sums have 0.32 states per eV and atom at the Fermi level.", "The resistivity times λ is 15.2 × 10⁻¹⁶ Ω m² at 3° from [11−1], 19.4 at 23° from [1−1−1] and 24.0 at 19° from [101], with a harmonic mean of 18.9."]}, "run_times": {"this_property": ["r²SCAN single point with band energies, 32 runs (12 atoms, 240 k-points): from 26 s (bands at 766 k-points) to 53 s (bands at 763 k-points) on 16 vCPUs (AMD EPYC), summing to 19 min.", "BoltzTraP2, band interpolation and Boltzmann transport, 3 runs (12 atoms, 11 bands): from 8 s (196 irreducible k-points) to 16 s (1,410 irreducible k-points) on 4 vCPUs (AMD EPYC), summing to 33 s.", "BoltzTraP2, band interpolation and Boltzmann transport, 2 runs (12 atoms, 11 bands): 44 s (4,578 irreducible k-points) and 8.7 min (13,796 irreducible k-points) on 32 vCPUs.", "Together these used 10 vCPU-hours."]}}